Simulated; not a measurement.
{"formula": "Tl3Pu2ZrS6", "space_group": "C2/m", "property": "Bader charges", "method": {"name": "r²SCAN+rVV10, with Bader's analysis of the density", "program": "our DFT code", "known_error": "In our tests on over 100 crystals, our DFT code's and VASP's mean charges of an element differed by 0.01 e in the median, and by about 0.3 e at most, in perchlorates, where our DFT code's match a calculation with all the electrons."}, "notes": ["A Bader charge is not an oxidation state: in a salt it's usually smaller, and in an alloy it also counts how the atoms share the space.", "Our own script averages the atoms' charges, and gives any maximum of the density on a bond between two like atoms of a non-metal or metalloid to those atoms.", "Electrons between the atoms, as in an electride, count as an atom's unless the density has a maximum there.", "The values leave out spin–orbit coupling.", "The remaining notes are on the crystal's structure and ground state.", "A partly filled 5f shell has several states in r²SCAN, and a calculation can end in one that is up to 0.1 eV per atom above the lowest, with another gap and another ranking of the magnetic orders. In our tests, r²SCAN's volumes for metals with moments on plutonium ran from 6% too small to 10% too large.", "The ground state's moments on plutonium are the spins alone, without the orbital moments that spin–orbit coupling brings. The real moments on plutonium, and their order, may be quite different, and in many such metals they vanish.", "DFT can miss strong correlation in the 5f bands of plutonium, so the real states at the Fermi level may be quite different.", "r²SCAN+rVV10 can give a metal moments that are too large, or that the real one lacks, and can choose the wrong order."], "caution": "The crystal's structure or ground state is in some doubt; see the notes after the results.", "values": {"mean_charges_e": {"Tl": 0.6, "Pu": 1.7, "Zr": 2.1, "S": -1.22}, "mean_basin_volumes_Å3": {"Tl": 29.2, "Pu": 20.8, "Zr": 13.2, "S": 27.3}}, "structure": {"cell": {"a": 6.879, "b": 12.002, "c": 7.766, "beta": 107.33}, "sites": [["Tl", "2a", 0, 0, 0], ["Tl", "4g", 0, 0.3284, 0], ["Pu", "4h", 0, 0.1655, 0.5], ["Zr", "2d", 0, 0.5, 0.5], ["S", "4i", 0.2559, 0, 0.7051], ["S", "8j", 0.2216, 0.3445, 0.6973]], "relaxed_in": "r²SCAN+rVV10", "starting_structure": "a calculated one from the Alexandria database"}, "ground_state": {"method": "r²SCAN+rVV10", "program": "our DFT code", "energy_above_hull_meV_per_atom": 41, "magnetic_order": "ferromagnetic", "kind_of_order_is_decided_in_this_method": false}, "notes_on_the_results": {"notes": ["The remaining notes are on the crystal's structure and ground state.", "The magnetic order is undecided, since the lowest states are too close to rank with confidence."]}, "run_times": {"this_property": ["Our DFT code, r²SCAN+rVV10 single point with Bader charges (12 atoms, 320 k-points, spin-polarised): 2.2 min on 16 vCPUs (Intel Xeon)."]}}